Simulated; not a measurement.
{"molecule": "SiOF", "what": "The cross section and rate for the ionisation of fluorooxosilicon by electrons, with its polarisability, in the gas", "formula": "FOSi", "about": "Each species is calculated as one molecule in vacuum, in its lowest form found. Molecules are chosen to fill series, and some have never been made.", "series": ["The ions of MOF, in the gas", "The ions of Si(O)X, in the gas", "The ions of SiOFₙ, in the gas"], "method": {"structure": "The lowest form found of the neutral, a doublet, from starts that the learned potential OrbMol-v2 proposed. It was relaxed in ωB97X-D3(BJ), in PySCF.", "cross_section": "The binary-encounter-Bethe (BEB) model of Kim and Rudd (Phys. Rev. A 50, 3954), a formula with no fitted constant, on the binding and kinetic energies of Hartree–Fock orbitals from PySCF 2.15.1. Those are in def2-TZVP. The level with the largest share (92%) of the orbital that ωB97X-D3(BJ)'s ion lacks is moved to ωB97M-V's vertical ionisation energy, as is any that lies above that, and the others keep Hartree–Fock's energies, which are often too deep. The rates depend strongly on those levels, so they're rougher than the peak. It's the total over all the ions that a collision gives, but leaves out excitation followed by autoionisation. Orbitals of like energies are listed together. Atoms beyond Ne have that basis uncontracted, and SBKJC core potentials, after Huo and Kim (Chem. Phys. Lett. 319, 576). Ionisation from those cores is left out.", "on_G₀W₀'s_levels": "The same sum, on ωB97X-D3(BJ)'s orbitals in that basis, with their binding energies from PySCF's G₀W₀ (density-fitted, by analytic continuation), and with no level moved. Each estimates a band of the photoelectron spectrum, without spin–orbit coupling, though beyond about 20 eV a real band often breaks up into satellites. Levels that DFT puts deeper than 40 eV only keep DFT's energies, and are marked so. A level's make-up is Löwdin's, in the free atoms' orbitals. Each spin has levels of its own, which only roughly stand for the ion's multiplets.", "dipole_and_polarisability": "ωB97M-V without its VV10 term, in PySCF, with all electrons in x2c-TZVPPall and diffuse functions. The polarisability is the electronic part alone, from the dipole in small static fields."}, "checks_against_measurements": ["On 13 measured peak cross sections of main-group molecules (etchants, CO2 and halides of Si, Ga, Ge and Sn), BEB on Hartree–Fock's levels is off by a mean of 1.54 Å² (20.6%), and it misses the limits that were set beforehand (20% in values, 50% in their differences, and 85% of those with the right sign). Its mean signed error is -9.8%, and its largest is 3.71 Å². Its differences between related molecules are 38% off, and 10 of the 11 that are clearly not zero have the right sign. On those 13, BEB on G₀W₀'s levels is off by 22.7%, and misses the limits too. On 7 more (alcohols, oxides of nitrogen and C2H2), which are too few to judge, the two are off by 12.5% and 20.6%, or 16.1% and 19.5% with a rough value for SiMe4.", "The rates, and the cross sections away from the peak, aren't checked.", "On 240 measured photoelectron bands up to 20 eV, of 50 small closed-shell molecules with no metal (matched in order), G₀W₀ is off by a mean of 0.24 eV (1.6%) and at most 1.0 eV, which passes the limit of 3% that was set beforehand. On 58 measured first bands of closed shells, many with heavy atoms, G₀W₀ is off by a mean of 0.15 eV (1.3%) and at most 0.5 eV, which passes the limit of 3% that was set beforehand. Radicals' aren't checked.", "On 16 measured polarisabilities (of hydrides, halides, three metallocenes and OsO4), ωB97M-V is off by a mean of 0.31 Å³ (3.6%), which passes the limit of 6% that was set beforehand, as do its trends. It had no case like this one, so this counts as unchecked."], "doubts": ["Some of these results are doubtful; see the notes after them."], "vertical_ionisation_energy_eV": {"ωB97M-V": 10.91, "PBE0-D3(BJ)": 11.02, "r²SCAN-D4": 10.97, "B2GP-PLYP-D3(BJ)": 10.84, "CCSD(T)": 10.9}, "Hartree–Fock_orbitals_[binding_eV,kinetic_eV,electrons]": [[12.0, 35.7, 1, "moved to the ionisation energy"], [12.8, 49.7, 1], [13.2, 50.6, 2], [13.8, 53.6, 1], [14.9, 56.7, 1], [16.8, 55.0, 1], [19.4, 79.9, 4], [21.2, 74.0, 1], [22.1, 72.6, 1], [34.0, 71.8, 1], [35.0, 73.7, 1], [44.6, 102.8, 2], [558.9, 794.6, 2], [716.8, 1013.4, 2]], "BEB_cross_section_Å²": {"12 eV": 0.0547, "15 eV": 0.396, "20 eV": 1.25, "30 eV": 2.79, "50 eV": 4.27, "70 eV": 4.78, "100 eV": 4.9, "200 eV": 4.2, "500 eV": 2.63, "1000 eV": 1.64}, "its_peak": {"eV": 92, "Å²": 4.91}, "BEB_rate_coefficient_for_Maxwellian_electrons_m³_per_s": {"kT = 2 eV": {"value": 5.5e-17, "with_the_methods'_highest_and_lowest_ionisation_energies": [5.3e-17, 5.7e-17]}, "kT = 3 eV": {"value": 5.7e-16, "with_the_methods'_highest_and_lowest_ionisation_energies": [5.6e-16, 5.8e-16]}, "kT = 5 eV": {"value": 4.5e-15, "with_the_methods'_highest_and_lowest_ionisation_energies": [4.4e-15, 4.5e-15]}, "kT = 10 eV": {"value": 2.7e-14, "with_the_methods'_highest_and_lowest_ionisation_energies": [2.7e-14, 2.7e-14]}}, "on_G₀W₀'s_levels": {"G₀W₀_levels_[binding_eV,kinetic_eV,electrons,make-up]": [[11.1, 40.1, 1, "39% Si 3s, 31% O 2p"], [12.1, 52.5, 1, "80% O 2p"], [12.5, 53.8, 3, "82% O 2p"], [13.9, 57.5, 1, "69% O 2p"], [14.9, 56.4, 1, "63% O 2p"], [17.3, 79.1, 4, "92% F 2p"], [19.3, 73.5, 1, "80% F 2p"], [19.8, 71.3, 1, "76% F 2p"], [29.1, 73.0, 1, "76% O 2s"], [29.8, 74.3, 1, "77% O 2s"], [38.5, 103.0, 2, "86% F 2s"], [522.7, 793.9, 2, "100% O 1s", "DFT's"], [675.0, 1012.9, 2, "100% F 1s", "DFT's"]], "BEB_cross_section_Å²": {"12 eV": 0.0425, "15 eV": 0.515, "20 eV": 1.55, "30 eV": 3.26, "50 eV": 4.88, "70 eV": 5.41, "100 eV": 5.51, "200 eV": 4.69, "500 eV": 2.92, "1000 eV": 1.81}, "its_peak": {"eV": 90, "Å²": 5.52}, "BEB_rate_coefficient_for_Maxwellian_electrons_m³_per_s": {"kT = 2 eV": 6.9e-17, "kT = 3 eV": 7.1e-16, "kT = 5 eV": 5.5e-15, "kT = 10 eV": 3.2e-14}, "agreement": "Its first level, at 11.06 eV, is 1% above ωB97M-V's vertical ionisation energy. Its peak is 13% above that on Hartree–Fock's levels, and its rate at kT = 3 eV is 24% above theirs."}, "in_ωB97M-V": {"dipole_moment_D": 2.81, "mean_polarisability_Å³": 4.65}, "atoms_in_ωB97X-D3(BJ)_Å": "Si 0.000 0.000 0.000; O -0.376 0.779 1.250; F 1.470 -0.288 -0.537", "notes_on_the_results": {"doubts": ["In the reference determinant of CCSD(T), SiOF⁺ at the neutral's structure is a mixture of spins (⟨S²⟩ is 0.58, against 0.00 for a pure singlet), which makes CCSD(T) less sure."]}, "run_times": ["ωB97X-D3(BJ) relaxations of a neutral species, with its vibrations, and its single points in four functionals and with spin–orbit coupling, and its ions at that structure, its Hartree–Fock orbitals and its dipole in small fields, in PySCF (3 atoms): 114 s on 4 vCPUs (AMD EPYC).", "ωB97X-D3(BJ) single points of a neutral and its cation, with the neutral's Hartree–Fock orbitals and G0W0 levels, in PySCF (3 atoms): 17 s on 4 vCPUs (AMD EPYC)."]}